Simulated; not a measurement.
{"formula": "Na3Mg(CO3)(PO4)", "space_group": "P2_1/m", "property": "spin–orbit splittings at the band edges", "method": {"name": "r²SCAN with spin–orbit coupling", "program": "dft", "known_error": "In our tests on 11 semiconductors with no atom heavier than tellurium, r²SCAN's split-off energies were typically 5% under the measured ones (in Carrier and Wei, arXiv:cond-mat/0403409), while its gaps are usually too narrow, and its spin splittings have had only one test against measurement (Sakano et al., arXiv:1205.3005)."}, "notes": ["The bands, and so the gap, were made self-consistent with spin–orbit coupling, with no atom moved.", "The crystal has an inversion, which with time reversal keeps every level twofold, so no band's spins are split.", "Coordinates of k are in the reciprocal axes of the conventional cell.", "The remaining notes are on the crystal's structure and ground state.", "The gap in r²SCAN is typically 20 to 30% too narrow, by our tests."], "caution": "The crystal's structure or ground state is in some doubt; see the notes after the results.", "structure": {"cell": {"a": 5.126, "b": 6.606, "c": 8.805, "beta": 90.31}, "sites": [["Na", "2e", 0.2367, 0.25, 0.0815], ["Na", "4f", 0.2517, 0.505, 0.7349], ["Mg", "2e", 0.7834, 0.25, 0.6467], ["C", "2e", 0.7313, 0.25, 0.936], ["P", "2e", 0.2939, 0.25, 0.415], ["O", "2e", 0.1503, 0.25, 0.5674], ["O", "2e", 0.5268, 0.25, 0.8499], ["O", "2e", 0.5914, 0.25, 0.4467], ["O", "2e", 0.7104, 0.25, 0.0812], ["O", "2e", 0.9576, 0.25, 0.8728], ["O", "4f", 0.2231, 0.0623, 0.3189]], "relaxed_in": "r²SCAN", "starting_structure": "a calculated one from the Materials Project"}, "values": {"r²SCAN_gap_without_the_coupling_eV": 5.35, "r²SCAN_gap_with_the_coupling_eV": 5.35, "valence_top_at": "near k = (0, 0.25, 0.5)", "conduction_bottom_at": "Γ", "valence_spin_splitting_meV": 0, "valence_spin_splitting_coefficient_α_eV_Å": 0, "conduction_spin_splitting_meV": 0, "conduction_spin_splitting_coefficient_α_eV_Å": 0}, "ground_state": {"method": "r²SCAN", "program": "dft", "energy_above_hull_meV_per_atom": 0, "magnetic_order": "none"}, "notes_on_the_results": {"notes": ["Without the coupling, neither edge is a threefold level that lies clear of the other bands, so no split-off energy is given.", "The remaining notes are on the crystal's structure and ground state.", "Learned potentials relaxed some other structures of this formula and put them higher, and DFT didn't calculate them, so one may still be lower."]}, "run_times": {"this_property": ["r²SCAN+SOC single point with band energies (26 atoms, 36 k-points, with a search for the band edges over many further k-points): 17 s on 16 vCPUs (AMD EPYC)."]}}